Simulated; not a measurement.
{"formula": "Ca2Fe7O11", "space_group": "C2/m", "property": "band gap", "method": {"name": "HSE06, without phonons or spin–orbit coupling", "program": "dft", "known_error": "In our tests on 44 magnetic insulators of 3d metals, HSE06 missed the measured gap, mostly an edge of absorption, by 0.7 eV on average, and was usually too wide."}, "notes": ["Those differ slightly, which adds to the error of any difference between the runs, and can by itself fail a check.", "Whether the gap is direct is judged in the zone of the magnetic cell, which is twice as large as the crystal's primitive cell and folds its bands.", "HSE06 can hold up moments and open a false gap in a compound that is really a metal, as many with one d electron or a mixed valence are.", "The remaining notes are on the crystal's structure and ground state.", "r²SCAN+U can choose the wrong magnetic order, or give one to a crystal that really has none."], "caution": "The crystal's structure or ground state is in some doubt; see the notes after the results.", "structure": {"cell": {"a": 10.196, "b": 3.03, "c": 14.115, "beta": 101.69}, "sites": [["Ca", "4i", 0.4107, 0, 0.7743], ["Fe", "2a", 0, 0, 0], ["Fe", "4i", 0.1264, 0, 0.453], ["Fe", "4i", 0.2976, 0, 0.1006], ["Fe", "4i", 0.3726, 0, 0.3544], ["O", "2d", 0, 0.5, 0.5], ["O", "4i", 0.0035, 0, 0.6719], ["O", "4i", 0.0614, 0, 0.8775], ["O", "4i", 0.2352, 0, 0.5938], ["O", "4i", 0.2589, 0, 0.2279], ["O", "4i", 0.3342, 0, 0.9502]], "relaxed_in": "r²SCAN+U (U = 2.5 eV on Fe)", "starting_structure": "a calculated one from the Materials Project"}, "values": {"band_gap_eV": 0.75, "gap_type": "indirect", "least_direct_gap_eV": 1.23, "sizes_of_the_largest_moments_within_atomic_spheres_μB": {"Fe": 3.93, "O": 0.2}}, "ground_state": {"method": "r²SCAN+U", "program": "dft", "energy_above_hull_meV_per_atom": 13, "band_gap_eV": 0.42, "magnetic_order": "antiferromagnetic"}, "notes_on_the_results": {"notes": ["The remaining notes are on the crystal's structure and ground state.", "The lowest calculated mixture of competing phases rests on the fitted energy of Fe, with which that metal's compounds are usually off by 0.1 eV for each of its atoms, and seldom by over 0.3. Alloys and other metal-rich compounds of Fe are left out in r²SCAN+U, and one of them might lower the mixture."]}, "run_times": {"this_property": ["HSE06 single point with band energies (40 atoms, 27 k-points, bands at 4 k-points, spin-polarised): 2.0 min on 32 vCPUs (AMD EPYC).", "PBEsol+U single point, 2 runs (40 atoms, 15 k-points, spin-polarised): 16 to 25 s each on 4 vCPUs (AMD EPYC).", "PBEsol+U search for the lowest filling of the orbitals (40 atoms, 15 k-points, spin-polarised, light settings): 75 s on 16 vCPUs (AMD EPYC).", "HSE06 single point with band energies (40 atoms, 27 k-points, bands at 4 k-points, spin-polarised): 10 min on 32 vCPUs (AMD EPYC).", "Together these used 6.7 vCPU-hours."]}}